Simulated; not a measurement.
{"formula": "Pd2SbO6", "space_group": "P4_2/mnm", "property": "electric field gradients and quadrupole couplings", "method": {"name": "r²SCAN", "program": "dft", "known_error": "In our tests on 74 crystals, 83 quadrupole couplings of various elements lay typically 10% from the measured ones, and within 25% four times in five, though small ones can be far off."}, "notes": ["The gradients are for atoms at rest. Vzz is the tensor's principal value of largest size. A coupling is the size of eQVzz/h, for the isotope's tabulated quadrupole moment Q (Stone, IAEA, INDC(NDS)-0833, 2021). A site's number counts its element's sites in the structure's order.", "Spin–orbit coupling is left out, which can move the gradients at and beside Sb. In our tests it moved some heavy elements' by next to nothing, and Bi's in Bi₂Se₃ by over half."], "caution": "Some of these results are doubtful; see the notes after them.", "values": {"sites": {"Pd": {"Vzz_1e21_V_per_m2": null}, "Sb": {"Vzz_1e21_V_per_m2": 5.07, "asymmetry": 0.78, "Vzz_axis": "at right angles to c", "isotope": "121Sb", "quadrupole_coupling_size_MHz": 66.6, "highest_NQR_line_MHz": 18.3}, "O1": {"Vzz_1e21_V_per_m2": -16.7, "asymmetry": 0.04, "isotope": "17O", "quadrupole_coupling_size_MHz": 10.4, "highest_NQR_line_MHz": 3.11}, "O2": {"Vzz_1e21_V_per_m2": -17.6, "asymmetry": 0.17, "isotope": "17O", "quadrupole_coupling_size_MHz": 10.9, "highest_NQR_line_MHz": 3.26}}}, "structure": {"cell": {"a": 4.628, "c": 9.437}, "sites": [["Pd", "4e", 0, 0, 0.332], ["Sb", "2a", 0, 0, 0], ["O", "4f", 0.3072, 0.3072, 0], ["O", "8j", 0.3075, 0.3075, 0.335]], "relaxed_in": "r²SCAN", "starting_structure": "a calculated one from the Alexandria database"}, "ground_state": {"method": "r²SCAN", "program": "dft", "energy_above_hull_meV_per_atom": 0, "magnetic_order": "none"}, "notes_on_the_results": {"notes": ["In 10²¹ V/m², Vzz comes out as −4.82 (asymmetry 0.43) at Pd. That isn't given as a value, since it's what is left of large parts that cancel, on which our codes have disagreed.", "By Löwdin's projections, Sb's p orbital along the axis of Vzz holds 0.57 electrons, and the two across it 0.58 each on average. These counts move charge from anions to cations, so they compare only between sites with like neighbours, and to about 0.03 electron. In our tests an imbalance of under 0.2 electron followed the gradient poorly.", "At O1 and O2, a coarser mesh of k-points may change the gradient by up to a quarter, or by 0.04 × 10²¹ V/m² where it is small."]}, "run_times": {"this_property": ["r²SCAN single point with electric field gradients (18 atoms, 968 k-points): 10 s on 16 vCPUs (AMD EPYC).", "r²SCAN single point with electric field gradients (18 atoms, 432 k-points): 19 s on 4 vCPUs (AMD EPYC).", "r²SCAN single point (18 atoms, 432 k-points): 30 s on 4 vCPUs (AMD EPYC).", "Together these used 5.9 vCPU-minutes."]}}